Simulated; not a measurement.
{"formula": "TaNb2Mn9", "space_group": "R-3m", "property": "plasma frequency and Fermi velocity", "method": {"name": "r²SCAN", "program": "The DFT code and BoltzTraP2 26.3.1", "known_error": "In our tests on 28 metals, its plasma frequencies missed the measured ones by 13% in the median and were mostly too high, most of all in the magnets Fe and FeSn, at 1.7 and 2.6 times the measured."}, "notes": ["BoltzTraP2 interpolated the bands from 3988 irreducible k-points. The sums over the Fermi surface are at 300 K, without spin–orbit coupling, averaged over magnetic domains. The plasma frequency is Drude's, unscreened. All electrons are taken to have one mean free path λ, which isn't calculated. Correlations that make electrons heavier are left out.", "These are the figures of the magnetic order that is given, and can change much with that order.", "The remaining notes are on the crystal's structure and ground state.", "A non-collinear magnetic order, of which none was calculated, may be lower.", "r²SCAN can give a metal moments that are too large, or that the real one lacks, and can choose the wrong order.", "r²SCAN's large moments on Mn made several metals' volumes over 5% too large in our tests."], "caution": "The crystal's structure or ground state is in some doubt; see the notes after the results.", "structure": {"cell": {"a": 4.97, "c": 24.004}, "sites": [["Ta", "3a", 0, 0, 0], ["Nb", "6c", 0, 0, 0.1405], ["Mn", "3b", 0, 0, 0.5], ["Mn", "6c", 0, 0, 0.3365], ["Mn", "18h", 0.1618, 0.8382, 0.2483]], "relaxed_in": "r²SCAN", "starting_structure": "a calculated one from the Alexandria database"}, "values": {"plasma_frequency_eV": 1.2, "rms_fermi_velocity_1e5_m_per_s": 1.01, "resistivity_times_mean_free_path_1e-16_ohm_m2": 38.1, "lowest_plasma_frequency_eV": 1.09, "highest_plasma_frequency_eV": 1.26, "resistivity_times_mean_free_path_along_best_axis_1e-16_ohm_m2": 36.3, "resistivity_times_mean_free_path_along_worst_axis_1e-16_ohm_m2": 42.5}, "ground_state": {"method": "r²SCAN", "program": "dft", "energy_above_hull_meV_per_atom": 128, "magnetic_order": "antiferromagnetic"}, "notes_on_the_results": {"notes": ["The plasma frequency is 1.26 eV in the ab plane and 1.09 along c, with a root mean square of 1.20. On their own k-mesh, these sums have 0.77 states per eV and atom at the Fermi level.", "The resistivity times λ is 36.3 × 10⁻¹⁶ Ω m² in the ab plane and 42.5 along c, with a harmonic mean of 38.1.", "The remaining notes are on the crystal's structure and ground state.", "In its magnetic order, a distortion strains the crystal by up to 1.4% and shifts atoms by up to 0.09 Å, which is averaged out in the structure that is given."]}, "run_times": {"this_property": ["r²SCAN single point with band energies, 32 runs (24 atoms, 270 k-points, spin-polarised): from 90 s (bands at 69 k-points) to 3.4 min (bands at 265 k-points) on 16 vCPUs, summing to 82 min.", "BoltzTraP2, band interpolation and Boltzmann transport, 4 runs (24 atoms): from 6 s (28 bands, 180 irreducible k-points) to 18 s (28 bands, 1,334 irreducible k-points) on 4 vCPUs (AMD EPYC), summing to 39 s.", "BoltzTraP2, band interpolation and Boltzmann transport (24 atoms, 28 bands, 3,988 irreducible k-points): 55 s on 32 vCPUs (Intel Xeon).", "Together these used 23 vCPU-hours."]}}